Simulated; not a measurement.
{"formula": "Y2WO6", "space_group": "P4_2/mnm", "property": "phonon spectrum", "method": {"name": "harmonic phonons by finite displacements in r²SCAN", "program": "The DFT code for the forces and phonopy 4.13 for the interpolation, with our own scripts for the force constants and sums", "known_error": "In our tests of r²SCAN on insulators without moments, the highest optical frequency at Γ, without any longitudinal shift, was typically 1.3% from the measured one (91 crystals) and the entropy at 298 K 1.2% (62), with nine in ten within about 6 and 4%, but one soft polar mode was 30% too low."}, "notes": ["The force constants are from frozen waves at 8 distinct wavevectors, on a superlattice that is at least 14 Å across.", "The LO–TO splitting is from Born charges and ε∞ found by perturbation theory with r²SCAN.", "The sums over the modes are given whether or not the crystal survives to each temperature, and leave out anharmonicity and thermal expansion.", "An instability between the calculated wavevectors could be missed, as could a weak one to a uniform strain.", "The Debye temperature is that of a Debye spectrum with the same mean frequency, and can lie far from the usual one, which rests on the sound waves.", "The dispersion's lines are in the reciprocal axes of the conventional cell, and run from Γ up to the wave that doubles the primitive cell. A point with * is interpolated, which is least sure for the lowest branches, and can make a real mode imaginary. At ζ = 0 the longitudinal modes have their shift for that direction.", "The values leave out spin–orbit coupling.", "The remaining notes are on the crystal's structure and ground state.", "In a wide-gap oxide of Ti, V, Nb, Ta, Mo or W, the gap in r²SCAN is typically 0 to 15% below the measured edge of absorption, by our tests."], "structure": {"cell": {"a": 4.957, "c": 9.911}, "sites": [["Y", "4e", 0, 0, 0.3325], ["W", "2a", 0, 0, 0], ["O", "4f", 0.2748, 0.2748, 0], ["O", "8j", 0.3161, 0.3161, 0.3554]], "relaxed_in": "r²SCAN", "starting_structure": "a calculated one from the Alexandria database"}, "values": {"has_imaginary_modes": false, "highest_frequency_cm-1": 842, "optical_frequencies_at_gamma_cm-1": [71, 71, 79, 79, 105, 112, 135, 135, 151, 181, 181, 205, 208, 223, 223, 235, 236, 236, 241, 262, 262, 263, 272, 294, 294, 316, 366, 366, 375, 396, 398, 398, 411, 432, 432, 451, 491, 491, 503, 510, 510, 530, 570, 570, 570, 594, 618, 658, 738, 830, 842], "frequencies_at_zone_boundary_cm-1": {"M": [22, 22, 50, 50, 80, 80, 90, 90, 149, 149, 174, 174, 189, 189, 196, 196, 208, 208, 227, 227, 235, 235, 251, 251, 310, 310, 339, 339, 351, 351, 356, 356, 371, 371, 428, 428, 435, 435, 451, 451, 478, 478, 495, 495, 518, 518, 578, 578, 681, 681, 710, 710, 830, 830], "A": [26, 26, 56, 56, 78, 78, 141, 141, 149, 149, 174, 174, 185, 185, 194, 194, 195, 195, 208, 208, 209, 209, 265, 265, 321, 321, 356, 356, 356, 356, 361, 361, 364, 364, 407, 407, 433, 433, 449, 449, 489, 489, 496, 496, 514, 514, 579, 579, 681, 681, 710, 710, 829, 829], "Z": [47, 47, 48, 48, 88, 88, 122, 122, 123, 123, 135, 135, 175, 175, 175, 175, 223, 223, 226, 226, 245, 245, 281, 281, 282, 282, 286, 286, 365, 365, 399, 399, 404, 404, 404, 404, 433, 433, 495, 495, 506, 506, 520, 520, 570, 570, 579, 579, 607, 607, 745, 745, 836, 836], "X": [84, 84, 105, 105, 113, 113, 126, 126, 139, 139, 147, 147, 169, 169, 183, 183, 206, 206, 234, 234, 242, 242, 252, 252, 275, 275, 329, 329, 361, 361, 377, 377, 387, 387, 396, 396, 415, 415, 485, 485, 487, 487, 516, 516, 584, 584, 606, 606, 663, 663, 711, 711, 832, 832], "R": [89, 89, 99, 99, 126, 126, 135, 135, 141, 141, 147, 147, 174, 174, 174, 174, 212, 212, 228, 228, 229, 229, 236, 236, 277, 277, 327, 327, 363, 363, 374, 374, 385, 385, 415, 415, 421, 421, 449, 449, 507, 507, 517, 517, 583, 583, 606, 606, 663, 663, 712, 712, 830, 830]}, "dispersion_cm-1": {"(ζ, 0, 0)": {"ζ = 0": [0, 0, 0, 71, 71, 79, 79, 105, 112, 135, 151, 163, 181, 181, 205, 208, 223, 229, 235, 236, 236, 241, 262, 263, 272, 288, 294, 316, 334, 366, 366, 375, 396, 398, 411, 424, 432, 432, 451, 491, 495, 503, 510, 530, 570, 570, 570, 594, 618, 658, 738, 759, 830, 842], "ζ = 1/4*": [50, 77, 80, 88, 88, 96, 102, 108, 127, 148, 154, 156, 162, 163, 200, 203, 211, 225, 225, 236, 240, 254, 257, 257, 276, 282, 303, 336, 337, 354, 371, 382, 390, 393, 408, 414, 421, 422, 466, 487, 492, 506, 510, 516, 570, 587, 587, 592, 653, 654, 712, 745, 829, 839], "ζ = 1/2": [84, 84, 105, 105, 113, 113, 126, 126, 139, 139, 147, 147, 169, 169, 183, 183, 206, 206, 234, 234, 242, 242, 252, 252, 275, 275, 329, 329, 361, 361, 377, 377, 387, 387, 396, 396, 415, 415, 485, 485, 487, 487, 516, 516, 584, 584, 606, 606, 663, 663, 711, 711, 832, 832]}, "(ζ, ζ, 0)": {"ζ = 0": [0, 0, 0, 71, 71, 79, 79, 105, 112, 135, 151, 163, 181, 181, 205, 208, 223, 229, 235, 236, 236, 241, 262, 263, 272, 288, 294, 316, 334, 366, 366, 375, 396, 398, 411, 424, 432, 432, 451, 491, 495, 503, 510, 530, 570, 570, 570, 594, 618, 658, 738, 759, 830, 842], "ζ = 1/4": [41, 52, 63, 78, 100, 110, 114, 128, 134, 140, 152, 159, 161, 179, 179, 202, 218, 219, 225, 232, 239, 246, 251, 254, 289, 299, 315, 336, 346, 357, 367, 369, 381, 390, 396, 419, 423, 443, 451, 479, 495, 496, 500, 511, 553, 574, 575, 606, 652, 680, 700, 735, 829, 835], "ζ = 1/2": [22, 22, 50, 50, 80, 80, 90, 90, 149, 149, 174, 174, 189, 189, 196, 196, 208, 208, 227, 227, 235, 235, 251, 251, 310, 310, 339, 339, 351, 351, 356, 356, 371, 371, 428, 428, 435, 435, 451, 451, 478, 478, 495, 495, 518, 518, 578, 578, 681, 681, 710, 710, 830, 830]}, "(0, 0, ζ)": {"ζ = 0": [0, 0, 0, 71, 71, 79, 79, 105, 112, 135, 135, 151, 181, 181, 205, 208, 223, 223, 236, 236, 241, 260, 262, 262, 263, 272, 294, 294, 366, 366, 375, 396, 398, 398, 411, 432, 432, 442, 491, 491, 503, 510, 510, 530, 570, 570, 570, 590, 594, 618, 738, 753, 830, 842], "ζ = 1/4*": [26, 26, 63, 63, 65, 84, 84, 109, 128, 135, 135, 140, 178, 178, 182, 214, 221, 223, 223, 230, 230, 264, 271, 271, 273, 275, 292, 292, 365, 365, 383, 398, 399, 399, 409, 429, 432, 432, 493, 493, 508, 508, 510, 527, 570, 570, 573, 586, 599, 614, 740, 751, 831, 840], "ζ = 1/2": [47, 47, 48, 48, 88, 88, 122, 122, 123, 123, 135, 135, 175, 175, 175, 175, 223, 223, 226, 226, 245, 245, 281, 281, 282, 282, 286, 286, 365, 365, 399, 399, 404, 404, 404, 404, 433, 433, 495, 495, 506, 506, 520, 520, 570, 570, 579, 579, 607, 607, 745, 745, 836, 836]}}, "density_of_states": {"bin_width_cm-1": 50, "percent_of_modes": [1, 9, 11, 9, 13, 5, 5, 10, 8, 5, 6, 6, 2, 3, 3, 0, 4]}, "mean_frequency_cm-1": 346, "mean_frequency_by_element_cm-1": {"Y": 181, "W": 188, "O": 428}, "debye_temperature_of_the_mean_frequency_K": 664, "widest_gap_cm-1": 70, "branch_groups": [{"branches": 52, "range_cm-1": [0, 759], "kinetic_energy_percent": {"O": 65, "Y": 23, "W": 12}}, {"branches": 2, "range_cm-1": [829, 842], "kinetic_energy_percent": {"O": 99}}], "zero_point_energy_meV_per_atom": 64.4, "vibrational_free_energy_meV_per_atom": {"50 K": 64, "100 K": 62, "200 K": 53, "298 K": 35, "600 K": -55, "1000 K": -229}, "vibrational_entropy_J_per_K_mol_atoms": {"50 K": 1.5, "100 K": 5.3, "200 K": 13.5, "298 K": 20.5, "600 K": 35.6, "1000 K": 47.8}, "isochoric_heat_capacity_J_per_K_mol_atoms": {"50 K": 3.2, "100 K": 8.3, "200 K": 15.5, "298 K": 19.3, "600 K": 23.2, "1000 K": 24.3}, "isochoric_specific_heat_at_298_K_J_per_g_K": 0.38, "mean_on_site_force_constant_N_per_m": {"Y": 221, "W": 573, "O": 206}, "rms_displacement_along_one_axis_at_298_K_Å": {"Y": 0.081, "W": 0.059, "O": 0.089}, "rms_displacement_along_one_axis_at_0_K_Å": {"Y": 0.038, "W": 0.027, "O": 0.057}, "rms_displacement_by_axis_at_298_K_Å": {"Y": {"c": 0.061, "perpendicular to c": 0.089}, "W": {"c": 0.054, "perpendicular to c": 0.062}, "O": {"c": 0.082, "perpendicular to c": 0.092}}}, "measured": ["Measured on Y2WO6 (P2/c): standard entropy 155 J/(mol K), or 17.2 J/(K·mol of atoms).", "Measured on Y2WO6 (P2/c): standard entropy 155 J/(mol K)."], "ground_state": {"method": "r²SCAN", "program": "dft", "energy_above_hull_meV_per_atom": 95, "magnetic_order": "none"}, "notes_on_the_results": {"notes": ["The optical frequencies at Γ are without the shift of the longitudinal modes, which takes none above the highest.", "The zone's boundary is listed only where a wave doubles the cell. The softest mode there has 73% of its kinetic energy on Y and 27% on O, and moves the atoms mostly perpendicular to c. Y moves furthest.", "The remaining notes are on the crystal's structure and ground state.", "The crystal lies 95 meV per atom above another structure of this formula, one from the Materials Project in space group P2/c."]}, "run_times": {"this_property": ["r²SCAN single point, 11 runs (18 atoms, 64 k-points): 14 to 30 s each on 4 vCPUs (Intel Xeon), summing to 5.0 min.", "r²SCAN single point, 49 runs: from 10 s to 46 s (both of those: 36 atoms, 32 k-points) on 16 vCPUs, summing to 19 min.", "r²SCAN DFPT permittivity and Born charges with their ground state (18 atoms, 75 k-points, further k-points of its own for the field's response): 15 s on 16 vCPUs (AMD EPYC).", "phonopy, phonon spectrum and thermal properties from given force constants (18 atoms): 5 s on 4 vCPUs (Intel Xeon).", "phonopy, phonon density of states from given force constants (18 atoms): 2 s on 4 vCPUs (Intel Xeon).", "phonopy, phonon dispersion from given force constants (18 atoms): 2 s on 4 vCPUs (Intel Xeon).", "Together these used 5.5 vCPU-hours."]}}